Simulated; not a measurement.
{"material": "amorphous C₇₂Si₂₀H₈ at 2.715 g/cm³", "family": "covalent amorphous films", "design": {"base": "C", "second": "Si", "second_percent": 20, "third": "H", "third_percent": 8, "fourth": null, "fourth_percent": 0, "packing": 96}, "nominal_atomic_percent": {"C": 72.0, "H": 8.0, "Si": 20.0}, "method": "One cell of this glass, which learned potentials quenched from the melt and DFT then relaxed. One cell's values scatter about the glass's. Springs hindered gas molecules from forming while it was hot, and where there is Si they also hinder any O from bonding to C or H. The density is an input. So fast a quench leaves far more dangling bonds than a real film has, and the composition may really crystallise or unmix. VASP then calculated the cells in r²SCAN+rVV10 at one k-point, without spin. A cell counts as relaxed if no force is over 0.15 eV/Å. A learned potential proposes how the ions follow a strain or a field, and directions in which it slides are pinned. That can leave one cell's modulus a fifth too high. The moduli are Voigt's averages, an upper bound. Neighbours are counted within 0.4 Å of the sum of their covalent radii but not across four-membered rings, and their means are over the atoms other than hydrogen. The mean bond length averages each kind of bond's median, and leaves out bonds to hydrogen. The formation energy is from the elements' crystals and molecules, whose runs had their own cutoff and k-meshes, with no correction. The electrons' responses are plain r²SCAN's. The spectrum is of independent electrons on a finer mesh, with the empty bands raised by HSE06's shift. The index is at 633 nm, from ε∞ in a finite field, with that spectrum's dispersion. A defect's absorption can pull a cell's index below √ε∞.", "check_against_measurements": {"summary": "Against measurements on deposited films, at their measured densities, this method's mean error, and its root-mean-square error in a change, were: Young's modulus 15% high and 31% (9 cases, and 4 with no value); index 31% high and 76% (10 cases, and 7 with no value); dielectric constant κ 4% low and 23% (13 cases, and 1 with no value). Over amorphous materials of all sorts, they were 1% high and 2% for 50 bond lengths, and 1% high and 13% for 53 coordination numbers. The index did no better than predicting no change. No formation energy or thermal conductivity was compared.", "properties": {"Young's modulus": {"bar": "missed, with an error in a change of 31%, against a bar of 22% and 143% for predicting no change", "least_change_taken_as_resolved": "37%"}, "dielectric constant κ": {"bar": "missed, with an error in a change of 23%, against a bar of 15% and 40% for predicting no change", "least_change_taken_as_resolved": "27%"}, "mean bond length": {"bar": "missed, with an error in a change of 2.7% among films, against a bar of 2% and 22% for predicting no change", "least_change_taken_as_resolved": "4%"}, "mean coordination number": {"bar": "missed, with an error in a change of 13% (15% among films), against a bar of 10% and 69% for predicting no change", "least_change_taken_as_resolved": "17%"}}, "failed": {"refractive index": "an error in a change of 76%, against a bar of 3.5% and 18% for predicting no change"}}, "atoms_in_the_cell": {"C": 75, "H": 8, "Si": 21}, "density_g_per_cm3": 2.715, "youngs_modulus_gpa": 305.71, "mean_coordination": 3.625, "mean_bond_length_angstrom": 1.714, "formation_energy_ev_per_atom": 0.496, "pressure_gpa": 0.517, "bulk_modulus_gpa": 180.015, "shear_modulus_gpa": 125.604, "hse06_gap_between_levels_at_gamma_ev": 0.324, "failures": ["It gave no response to a field. The electrons didn't reach self-consistency."], "structure_from_the_learned_potential": {"cubic_cell_side_angstrom": 9.714, "positions_angstrom": {"C": [[5.154, 0.568, 4.344], [3.808, 6.028, 7.217], [0.361, 2.43, 0.049], [9.229, 4.031, 8.177], [4.316, 3.027, 0.68], [9.554, 1.4, 7.05], [3.28, 7.091, 4.637], [7.957, 7.919, 2.055], [2.049, 7.581, 3.921], [6.889, 8.497, 4.688], [5.246, 8.064, 7.726], [8.104, 0.713, 1.949], [0.87, 3.779, 5.936], [6.603, 3.263, 8.549], [5.005, 8.011, 1.393], [8.429, 8.323, 4.724], [7.946, 4.408, 6.057], [6.493, 0.122, 4.419], [1.309, 5.185, 5.539], [0.56, 1.413, 5.84], [3.594, 0.281, 0.93], [6.119, 0.57, 8.504], [3.494, 3.444, 6.093], [8.999, 7.169, 8.259], [7.867, 4.286, 4.505], [7.049, 5.613, 6.397], [8.093, 2.971, 8.488], [4.004, 7.436, 7.512], [7.266, 9.117, 1.808], [6.46, 6.164, 5.248], [4.128, 0.422, 6.861], [7.816, 8.07, 8.072], [5.022, 9.501, 7.86], [2.974, 0.811, 9.177], [9.44, 7.927, 2.132], [2.045, 3.623, 8.196], [7.704, 1.718, 0.892], [9.116, 9.516, 4.756], [4.57, 3.19, 7.175], [0.696, 3.316, 8.666], [2.835, 8.362, 7.763], [6.553, 7.484, 7.871], [5.101, 0.613, 1.281], [2.142, 3.551, 6.746], [5.875, 9.127, 1.464], [5.881, 7.519, 4.918], [3.558, 2.518, 4.802], [9.706, 0.126, 7.822], [3.486, 9.677, 8.086], [7.385, 0.746, 7.731], [7.264, 2.967, 6.272], [4.328, 4.791, 3.242], [8.592, 2.353, 0.061], [3.364, 2.532, 1.7], [4.464, 7.923, 4.584], [0.198, 7.004, 7.045], [6.733, 5.28, 4.072], [5.542, 4.368, 3.807], [8.131, 1.981, 7.266], [8.252, 9.418, 7.925], [4.885, 2.014, 4.41], [6.737, 6.029, 7.718], [4.135, 9.3, 4.253], [2.824, 1.265, 1.789], [4.192, 5.874, 2.234], [0.846, 0.028, 5.277], [0.362, 5.786, 6.453], [5.84, 3.015, 4.214], [9.352, 4.471, 6.729], [1.653, 0.94, 2.662], [7.257, 2.841, 4.646], [3.578, 8.392, 1.094], [5.977, 3.131, 7.198], [5.312, 6.79, 1.96], [0.69, 2.567, 5.106]], "H": [[3.861, 9.532, 6.034], [6.459, 9.534, 9.221], [5.129, 1.196, 2.207], [2.872, 1.702, 5.001], [9.619, 7.796, 8.919], [4.775, 5.527, 7.229], [0.832, 2.706, 1.007], [4.368, 1.434, 6.659]], "Si": [[0.729, 6.692, 1.06], [1.001, 0.627, 9.388], [3.133, 5.503, 5.571], [2.409, 7.621, 9.468], [2.694, 7.044, 2.234], [3.542, 2.629, 8.756], [0.923, 2.713, 3.339], [7.006, 6.361, 2.424], [5.938, 1.929, 0.158], [7.79, 4.558, 1.315], [8.968, 5.584, 9.302], [2.236, 9.46, 3.999], [3.062, 3.472, 3.244], [1.107, 8.614, 6.851], [0.203, 0.005, 1.754], [6.385, 4.974, 9.144], [2.823, 5.444, 8.71], [7.938, 1.136, 3.994], [0.082, 7.093, 3.824], [4.4, 4.882, 0.565], [9.23, 4.656, 3.21]]}}, "structure_relaxed_by_dft": {"cubic_cell_side_angstrom": 9.714, "positions_angstrom": {"C": [[5.175, 0.557, 4.362], [3.746, 6.005, 7.257], [0.358, 2.337, 9.71], [9.224, 3.984, 8.157], [4.341, 3.005, 0.655], [9.702, 1.621, 7.263], [3.29, 7.098, 4.638], [7.984, 7.921, 2.076], [2.057, 7.594, 3.941], [6.895, 8.457, 4.654], [5.225, 8.064, 7.677], [8.121, 0.703, 1.95], [0.853, 3.837, 5.902], [6.577, 3.264, 8.549], [5.024, 8.012, 1.392], [8.433, 8.29, 4.71], [7.948, 4.412, 6.054], [6.497, 0.096, 4.436], [1.26, 5.267, 5.502], [0.591, 1.478, 5.896], [3.614, 0.287, 0.953], [6.12, 0.554, 8.448], [3.501, 3.455, 6.023], [8.997, 7.174, 8.329], [7.874, 4.269, 4.503], [7.016, 5.602, 6.392], [8.056, 2.975, 8.498], [3.988, 7.424, 7.507], [7.297, 9.117, 1.825], [6.462, 6.141, 5.225], [4.049, 0.443, 6.853], [7.821, 8.084, 8.066], [4.992, 9.517, 7.805], [3.003, 0.786, 9.236], [9.476, 7.904, 2.163], [1.994, 3.458, 8.079], [7.711, 1.711, 0.905], [9.106, 9.5, 4.785], [4.573, 3.206, 7.132], [0.598, 2.941, 8.353], [2.827, 8.358, 7.794], [6.546, 7.505, 7.837], [5.12, 0.602, 1.289], [2.138, 3.549, 6.663], [5.89, 9.131, 1.499], [5.88, 7.499, 4.884], [3.58, 2.515, 4.777], [0.051, 0.188, 7.923], [3.484, 9.675, 8.114], [7.415, 0.744, 7.679], [7.275, 2.983, 6.277], [4.329, 4.814, 3.27], [8.582, 2.331, 0.062], [3.362, 2.545, 1.677], [4.479, 7.928, 4.587], [0.209, 7.028, 7.119], [6.758, 5.273, 4.062], [5.549, 4.362, 3.806], [8.123, 2.012, 7.294], [8.297, 9.441, 7.922], [4.906, 2.005, 4.426], [6.717, 6.041, 7.711], [4.146, 9.298, 4.28], [2.847, 1.276, 1.809], [4.212, 5.858, 2.206], [0.79, 0.062, 5.339], [0.347, 5.829, 6.486], [5.849, 3.005, 4.227], [9.344, 4.496, 6.73], [1.662, 0.964, 2.682], [7.264, 2.842, 4.669], [3.595, 8.406, 1.103], [5.969, 3.145, 7.179], [5.326, 6.795, 1.959], [0.71, 2.579, 5.126]], "H": [[3.711, 9.567, 6.038], [6.432, 9.524, 9.185], [5.188, 1.252, 2.169], [2.872, 1.708, 4.957], [9.574, 7.802, 9.028], [4.701, 5.473, 7.3], [0.853, 2.926, 0.783], [4.244, 1.466, 6.641]], "Si": [[0.771, 6.684, 1.078], [1.037, 0.577, 9.489], [3.112, 5.506, 5.568], [2.423, 7.619, 9.49], [2.734, 7.072, 2.231], [3.532, 2.608, 8.733], [0.956, 2.712, 3.338], [7.011, 6.391, 2.442], [5.949, 1.922, 0.127], [7.815, 4.618, 1.297], [9.09, 5.519, 9.306], [2.22, 9.488, 4.047], [3.068, 3.481, 3.231], [1.101, 8.655, 6.913], [0.214, 9.699, 1.804], [6.366, 4.969, 9.148], [2.713, 5.383, 8.722], [7.937, 1.13, 4.017], [0.136, 7.038, 3.841], [4.35, 4.861, 0.526], [9.21, 4.603, 3.183]]}}, "run_times": ["melt and quenches on learned NEPs in LAMMPS, and an anneal on PET-MAD-S 1.6, 6 runs (104 to 109 atoms): 7,517 to 8,070 s each on 4 vCPUs (AMD EPYC).", "r²SCAN+rVV10 relaxation in VASP, 3 runs (104 to 109 atoms): 225 to 313 s each on 16 vCPUs (AMD EPYC, Intel Xeon).", "a step, with no result, 2 runs: 3,217 to 3,551 s each on 16 vCPUs (AMD EPYC).", "r²SCAN+rVV10 elastic constants in VASP, 3 runs (104 to 109 atoms): 398 to 641 s each on 16 vCPUs (Intel Xeon).", "HSE06 levels in VASP, 2 runs (104 to 109 atoms): 66 to 72 s each on 16 vCPUs (AMD EPYC).", "r²SCAN optical spectrum in VASP, 2 runs (104 to 109 atoms): 219 to 400 s each on 16 vCPUs (AMD EPYC, Intel Xeon)."]}